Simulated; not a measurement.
{"formula": "Ba2V4Te3O18", "space_group": "C2/c", "property": "electric field gradients and quadrupole couplings", "method": {"name": "r²SCAN", "program": "dft", "known_error": "In our tests on 74 crystals, 83 quadrupole couplings of various elements lay typically 10% from the measured ones, and within 25% four times in five, though small ones can be far off."}, "notes": ["The gradients are for atoms at rest. Vzz is the tensor's principal value of largest size. A coupling is the size of eQVzz/h, for the isotope's tabulated quadrupole moment Q (Stone, IAEA, INDC(NDS)-0833, 2021). A site's number counts its element's sites in the structure's order.", "Spin–orbit coupling is left out, which can move the gradients at and beside Te. In our tests it moved some heavy elements' by next to nothing, and Bi's in Bi₂Se₃ by over half.", "The remaining notes are on the crystal's structure and ground state.", "In our tests on thirteen oxides of pentavalent V, the gap in r²SCAN was from 13% narrower than the measured one to 30% wider, and more often wider."], "caution": "Some of these results are doubtful; see the notes after them.", "values": {"sites": {"Ba": {"Vzz_1e21_V_per_m2": -4.0, "asymmetry": 0.82, "isotope": "137Ba", "quadrupole_coupling_size_MHz": 22.8, "highest_NQR_line_MHz": 12.6}, "V1": {"Vzz_1e21_V_per_m2": -4.12, "asymmetry": 0.81, "Vzz_axis": "towards a neighbouring O", "isotope": "51V", "quadrupole_coupling_size_MHz": 5.18, "highest_NQR_line_MHz": 1.03}, "V2": {"Vzz_1e21_V_per_m2": -1.82, "asymmetry": 0.78, "Vzz_axis": "at 36° to its shortest bond (to O)", "isotope": "51V", "quadrupole_coupling_size_MHz": 2.29, "highest_NQR_line_MHz": 0.46}, "Te1": {"Vzz_1e21_V_per_m2": -49.4, "asymmetry": 0.41}, "Te2": {"Vzz_1e21_V_per_m2": -45.7, "asymmetry": 0.14}, "O1": {"Vzz_1e21_V_per_m2": 5.61, "asymmetry": 0.73, "isotope": "17O", "quadrupole_coupling_size_MHz": 3.47, "highest_NQR_line_MHz": 0.96}, "O2": {"Vzz_1e21_V_per_m2": 11.6, "asymmetry": 0.23, "isotope": "17O", "quadrupole_coupling_size_MHz": 7.19, "highest_NQR_line_MHz": 2.14}, "O3": {"Vzz_1e21_V_per_m2": -3.41, "asymmetry": 0.37, "isotope": "17O", "quadrupole_coupling_size_MHz": 2.11, "highest_NQR_line_MHz": 0.617}, "O4": {"Vzz_1e21_V_per_m2": 3.19, "asymmetry": 0.36, "isotope": "17O", "quadrupole_coupling_size_MHz": 1.98, "highest_NQR_line_MHz": 0.579}, "O5": {"Vzz_1e21_V_per_m2": 12.0, "asymmetry": 0.68, "isotope": "17O", "quadrupole_coupling_size_MHz": 7.41, "highest_NQR_line_MHz": 2.07}, "O6": {"Vzz_1e21_V_per_m2": 10.1, "asymmetry": 0.48, "isotope": "17O", "quadrupole_coupling_size_MHz": 6.24, "highest_NQR_line_MHz": 1.8}, "O7": {"Vzz_1e21_V_per_m2": -2.18, "asymmetry": 0.55, "isotope": "17O", "quadrupole_coupling_size_MHz": 1.35, "highest_NQR_line_MHz": 0.384}, "O8": {"Vzz_1e21_V_per_m2": 6.56, "asymmetry": 0.09, "isotope": "17O", "quadrupole_coupling_size_MHz": 4.06, "highest_NQR_line_MHz": 1.22}, "O9": {"Vzz_1e21_V_per_m2": -2.63, "asymmetry": 0.73, "isotope": "17O", "quadrupole_coupling_size_MHz": 1.63, "highest_NQR_line_MHz": 0.45}}}, "structure": {"cell": {"a": 19.897, "b": 5.672, "c": 14.824, "beta": 99.09}, "sites": [["Ba", "8f", 0.1648, 0.0761, 0.2937], ["V", "8f", 0.0169, 0.1014, 0.101], ["V", "8f", 0.2264, 0.0269, 0.0881], ["Te", "4e", 0, 0.635, 0.25], ["Te", "8f", 0.1102, 0.3965, 0.9681], ["O", "8f", 0.0264, 0.1814, 0.9822], ["O", "8f", 0.0442, 0.1438, 0.6848], ["O", "8f", 0.054, 0.2205, 0.3764], ["O", "8f", 0.0793, 0.278, 0.1483], ["O", "8f", 0.0909, 0.3157, 0.843], ["O", "8f", 0.167, 0.1209, 0.9872], ["O", "8f", 0.1962, 0.1863, 0.6443], ["O", "8f", 0.1942, 0.4258, 0.4359], ["O", "8f", 0.2371, 0.252, 0.1593]], "relaxed_in": "r²SCAN", "starting_structure": "a measured one from the Crystallography Open Database"}, "ground_state": {"method": "r²SCAN", "program": "dft", "energy_above_hull_meV_per_atom": 0, "magnetic_order": "none"}, "notes_on_the_results": {"notes": ["By Löwdin's projections, V1's d orbitals hold 3.24 electrons, and dxy + dx²−y² − (dxz + dyz)/2 − dz² is −0.11, with z along the axis of Vzz; V2's d orbitals hold 3.30 electrons, and dxy + dx²−y² − (dxz + dyz)/2 − dz² is −0.08, with z along the axis of Vzz. These counts move charge from anions to cations, so they compare only between sites with like neighbours, and to about 0.03 electron. A positive imbalance makes Vzz more positive, but uneven p orbitals, which aren't counted, often outweigh it.", "Where the asymmetry is near 1, Vzz's sign and axis say little."]}, "run_times": {"this_property": ["r²SCAN single point with electric field gradients (54 atoms, 60 k-points): 39 s on 16 vCPUs (AMD EPYC).", "r²SCAN single point (54 atoms, 60 k-points): 52 s on 16 vCPUs (AMD EPYC).", "Together these used 24 vCPU-minutes."]}}